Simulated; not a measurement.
{"step": "Cu(hfac)(cod)* → Cu(cod)* + hfac*", "covered_by": "C2H5*, 7 in the cell, or 3.8 a nm²", "abbreviations": {"cod": "1,5-cyclooctadiene, C8H12", "hfac": "hexafluoroacetylacetonate, C5HO2F6"}, "face": "θ-CuAl₂(001)", "about": "Part of a network of reactions for the thermal atomic layer deposition of CuAl2 on itself. The slab was cut from the crystal at rev-vdW-DF2's lattice (a = 6.044, c = 4.870 Å), and is 7.1 Å thick, with its lowest 55% of atoms held and Al outermost. In rev-vdW-DF2 it had the lowest surface energy of 29 endings of 9 low-index faces that aren't polar, each in its smallest cell, at chemical potentials midway between those of the film's equilibria with its two neighbouring solids. In rev-vdW-DF2's tests of this slab with Cl, CO and an adatom, a finer k-mesh than the energies' moved an energy of adsorption by up to 0.07 eV (5.8%), a wider cell (where the site was the same) by 0.02 eV (1.8%), and more held layers by 0.10 eV (8.0%), where the percentages are of those energies' mean size. The film is taken to be this form of the crystal, though it may grow in another, or be amorphous.", "method": "Plane-wave PAW DFT in our DFT code. rev-vdW-DF2 made the structures and vibrations, from starts that learned potentials proposed, and r²SCAN+rVV10, optB88-vdW and RPBE are single points on those structures. optB88-vdW is close kin to rev-vdW-DF2, so their agreement shows little. RPBE has no dispersion, so it binds large fragments too weakly, to the slab and to each other. A star marks what is adsorbed. Energies are electronic, with no zero-point energy unless they say so. PET-MAD ran with D3 dispersion. The slab is Al80Cu30, with its lowest 60 atoms held, in a cell of 1.83 nm² by 27.5 Å, with a dipole correction. Its k-mesh is 2×2 shifted for structures and 3×3 for energies, which are extrapolated from a Gaussian smearing of 0.2 eV. Each energy had a search for lower electronic states. rev-vdW-DF2's also tested for a magnet, and the other methods have spin only where it found one. In a bond or a structure the slab's atoms are marked (s) and the layer's (l), and z is from the slab's highest atom under the layer alone. Atoms count as bonded within 1.22 times the sum of their covalent radii plus 0.1 Å, and hollows of different stacking aren't told apart. Wavenumbers are with the slab held still, so by the reduced mass the stretch of a bond to one of its atoms is too low, by up to about half where that atom is much the lighter. The layer is held still too, so the stretch of a heavy atom's bond to one of its light atoms can be several times too low. The layer's copies are spectators, and whatever the equation names is added to them. Every structure has that same count, which stay whole on the slab but are arranged anew, and its energy is taken against the layer alone, as its own search arranged it, which needn't be the lowest way. What is added can squeeze the spectators into the rest of a small cell, which can cost more than on a wide face at this coverage. Only a metal atom that is added, bare or in a complex, may bond to spectators, and not if one of its ligands is their like. Any other bond to one counts as another species, and so as another step. Whether such a layer would form, or last at a process's temperature, isn't tested here. Each reactant and product is at its lowest found, in a cell of its own with the whole layer. But Cu(hfac)(cod)* was sought by landing the free molecule, so a lower form may lie behind a barrier. A path may pass through such a form, and the values still count from the given one.", "the_layer_alone_in_rev-vdW-DF2": {"copies_by_their_bonds": {"C to 1 Al": 7}}, "search": "The learned potential PET-MAD began 32 scans, tried tops in 112 further arrangements of the spectators, and refined the lowest. DFT tried 3 of its lowest paths, and a lower one may exist. Moves between sites, of the spectators too, are taken to be faster than the step.", "known_errors": ["Against 15 barriers of small molecules on Ru, Rh, Ir and NiAl, derived from measurements (three are those of functionals that match molecular beams, one of them RPBE), the mean absolute error was 0.41 eV (46% of the mean size) in rev-vdW-DF2, 0.50 (55%) in r²SCAN+rVV10, 0.35 (39%) in optB88-vdW and 0.16 (18%) in RPBE. On average rev-vdW-DF2 put the 7 from the gas 0.56 eV (77%) too low, the 5 splittings on the surface 0.29 eV (31%) too low and the 3 recombinations 0.28 eV (22%) too high. In rev-vdW-DF2, 29 differences between them of over 0.2 eV (0.87 on average) were 58% off, and 86% had the right sign. So rev-vdW-DF2 missed our pass mark (0.2 eV and 25%, with differences under 50% off and 85% right in sign). RPBE met it. Trends between faces are barely tested. No measured case had a halogen, a precursor or a large ligand, or was on Mo or a silicide.", "In all 26 whole reactions that were checked against tabulated enthalpies (of metal halides, carbonyls and RuO₄), all four methods put the way from the gaseous precursor to the film too far uphill, by a mean 1.6 to 1.9 eV a molecule (47% to 57% of the mean size). Their spread doesn't show this error, and how it's shared among the steps is unknown.", "That check is of clean faces. Among spectators only two values were checked, water's binding among O on Ru and CO's barrier to burning among O on Rh (with 0.44 of a layer, against the measured 0.5), and the mean absolute error was 0.18 eV (20% of the mean size) in rev-vdW-DF2, 0.33 (37%) in r²SCAN+rVV10, 0.18 (21%) in optB88-vdW and 0.27 (30%) in RPBE. These are too few for a pass.", "A lower arrangement may exist. A fragment that is no step's reactant has seldom had such a start.", "Of 161 random states and tops on covered faces, a search twice as long from another seed found one lower by over 0.1 eV for 29 (18%), by 1.12 eV at most, and only a higher one for 25. It found one for 1 of the 2 that had none.", "In 14 random cases with no spin in the narrower cells, VASP's r²SCAN+rVV10 gave the saddles' heights over their two ends within 0.008 eV of this program's on average (1.0% of their mean size), and 0.04 eV at worst."], "outcome": "The top is a saddle that was converged on DFT's forces, with a negative curvature along its mode. DFT relaxations from its two sides gave the structures before and after it. Those could stop at 0.05 eV/Å, so either may be a shelf and no true minimum.", "top_above_the_reactants_eV": {"covered": {"rev-vdW-DF2": 0.17, "optB88-vdW": 0.16}}, "top_above_the_free_molecule_eV": {"covered": {"rev-vdW-DF2": -2.13, "r²SCAN+rVV10": -2.73, "optB88-vdW": -2.55, "RPBE": 1.28, "range": "4.01 eV, 185% of their mean size (0.60 eV without RPBE)", "signs": "differ, but only by RPBE's"}}, "entrance": {"about": "A rough estimate of what it costs to get through the layer. PET-MAD pressed the molecule through the layer onto the slab and lifted it off in several ways, and DFT relaxed only the highest point of the lowest one or two, with the height of its centre held and springs that keep its bonds from stretching far, which can raise it. A point whose layer then moved by over 0.8 Å is passed over, so the easiest way in may be lower. It lay 2.7 Å from the slab. That is no saddle, it includes any rearranging of the layer, and the factor has no entropy. In rev-vdW-DF2 it takes 0.6 eV/Å to hold it there, so it's on a steep slope, and the top lies elsewhere. The layer moved by up to 0.4 Å in that relaxation, so a point further in may lie higher.", "above_the_free_molecule_eV": {"r²SCAN+rVV10": 0.05, "optB88-vdW": 0.07, "RPBE": 2.85, "signs": "agree"}, "°C": [200, 300, 400], "log10_Boltzmann_factor": {"rev-vdW-DF2": [-4.4, -3.6, -3.1], "r²SCAN+rVV10": [-0.6, -0.5, -0.4], "optB88-vdW": [-0.8, -0.6, -0.5], "RPBE": [-30.4, -25.1, -21.4], "range": [29.8, 24.6, 21.0], "range_without_RPBE": [3.8, 3.1, 2.7]}}, "rates": {"about": "By transition-state theory, at kT/h over the highest in free energy of the top and the two sides, with no tunnelling, diffusion or count of equivalent paths. Where two fragments meet, a constant is per site, and is to be multiplied by both coverages. The adsorbate's atoms vibrate harmonically on a rigid slab, with imaginary modes and those under 50 cm⁻¹ raised to that, which understates the entropy of what is loosely bound. They leave out the layer's own vibrations and the entropy of its arrangements. The products apart have no energy here, so no rise to them is counted.", "°C": [200, 300, 400], "forward": {"rev-vdW-DF2_zero_point_change_to_the_top_eV": -0.02, "rev-vdW-DF2_prefactor_over_the_top_at_300_°C_per_s": "7.2e+12", "log10_rate_constant_per_s": {"rev-vdW-DF2": [11.2, 11.5, 11.7], "r²SCAN+rVV10": [10.0, 10.5, 10.9], "optB88-vdW": [11.3, 11.6, 11.8], "RPBE": [12.9, 12.9, 12.9], "range": [2.9, 2.4, 2.0], "range_without_RPBE": [1.3, 1.1, 0.9]}}, "from_the_gas": {"about": "Of an ideal gas that is trapped at every collision, and then either leaves or takes this step, on 15 sites a nm². It assumes a free way to where the path begins, which may be a ready hole in the layer, so the real chance may be orders of magnitude lower, as by the entrance's factor.", "collisions_per_site_and_s_at_10_Pa": [4100.0, 3800.0, 3500.0], "log10_chance_per_collision_if_the_way_in_is_free": {"rev-vdW-DF2": [0.0, 0.0, 0.0], "r²SCAN+rVV10": [0.0, 0.0, 0.0], "optB88-vdW": [0.0, 0.0, 0.0], "RPBE": [-21.4, -18.9, -17.1], "range": [21.4, 18.9, 17.1], "range_without_RPBE": [0.0, 0.0, 0.0]}}}, "in_rev-vdW-DF2": {"apart": {"Cu(hfac)(cod)*": "Cu to 2 Al; O to 1 Al (×2); C to 1 Al"}, "along_the_path": {"before": {"eV_against_the_top_on_the_structures_mesh": -0.17, "parting_Cu1–O27_Å": 2.13, "bonded": "Cu to 2 Al; O to 1 Al (×2); C to 1 Al"}, "top": {"eV_against_the_top_on_the_structures_mesh": 0.0, "parting_Cu1–O27_Å": 2.96, "bonded": "Cu to 2 Al; O to 1 Al (×2); C to 1 Al"}, "after": {"eV_against_the_top_on_the_structures_mesh": -0.2, "parting_Cu1–O27_Å": 3.87, "bonded": "Cu to 3 Al; O to 1 Al (×2); C to 1 Al"}}, "at_the_top": {"bonds_to_the_slab_Å": {"Cu1–Al(s)": [2.37, 2.57], "O22–Al(s)": [1.83], "C26–Al(s)": [2.2], "O27–Al(s)": [1.78]}, "own_bonds_Å": {"Cu1–C2": 2.18, "Cu1–C4": 2.17, "C2–C4": 1.37, "C4–C6": 1.51, "C6–C9": 1.56, "C9–C12": 1.5, "C12–C14": 1.34, "C14–C16": 1.51, "C2–C19": 1.5, "C16–C19": 1.55, "O22–C23": 1.34, "C23–C24": 1.36, "C24–C26": 1.48, "C26–O27": 1.42, "C26–C28": 1.53, "C28–F29": 1.37, "C28–F30": 1.36, "C28–F31": 1.36, "C23–C32": 1.52, "C32–F33": 1.35, "C32–F34": 1.37, "C32–F35": 1.35}, "bader_charge_e": -2.68, "bader_charges_e": {"Cu1": -0.36, "C2": -0.1, "C4": -0.1, "C6": 0.04, "C9": 0.05, "C12": -0.04, "C14": -0.04, "C16": 0.04, "C19": 0.05, "O22": -1.34, "C23": 0.59, "C24": -0.06, "C26": 0.05, "O27": -1.3, "C28": 1.68, "F29": -0.63, "F30": -0.64, "F31": -0.66, "C32": 1.7, "F33": -0.64, "F34": -0.62, "F35": -0.64}, "work_function_eV": {"the_layer_alone": 4.27, "with_it": 4.15}, "wavenumbers_cm-1": "26i 40 44 53 56 66 74 77 90 91 100 109 110 116 125 143 146 153 179 185 199 239 251 262 278 308 323 334 343 368 391 394 473 478 485 490 504 521 555 602 615 616 652 669 686 707 738 762 790 811 816 849 850 854 864 909 940 944 958 973 989 1001 1010 1028 1037 1067 1078 1080 1104 1139 1144 1154 1167 1177 1207 1226 1241 1252 1287 1297 1320 1333 1357 1378 1387 1419 1422 1440 1472 1567 1598 1659 2905 2942 2954 2958 2976 2991 3004 3022 3040 3050 3061 3062 3106", "to_the_nearest_spectators_Å": ["H8–H(l) 1.99", "F35–H(l) 2.18", "F31–H(l) 2.26"], "structure_Å": "Cu1 0.00 0.00 1.60; C2 0.47 0.22 3.72; H3 0.03 1.22 3.75; C4 -0.37 -0.86 3.56; H5 -1.44 -0.65 3.47; C6 0.01 -2.30 3.76; H7 -0.93 -2.88 3.80; H8 0.55 -2.68 2.88; C9 0.86 -2.62 5.02; H10 0.71 -3.69 5.25; H11 1.93 -2.52 4.79; C12 0.52 -1.80 6.23; H13 -0.20 -2.23 6.93; C14 1.01 -0.58 6.52; H15 0.67 -0.11 7.45; C16 1.98 0.24 5.71; H17 1.81 1.30 5.96; H18 3.02 0.03 6.02; C19 1.90 0.10 4.17; H20 2.50 0.90 3.73; H21 2.33 -0.86 3.84; O22 -2.15 1.20 1.77; C23 -2.40 2.26 2.55; C24 -1.88 3.51 2.50; H25 -2.32 4.22 3.21; C26 -0.65 4.00 1.84; O27 0.20 2.94 1.42; C28 0.12 4.73 2.95; F29 0.50 3.88 3.95; F30 -0.62 5.70 3.56; F31 1.26 5.32 2.52; C32 -3.27 1.93 3.76; F33 -3.55 3.01 4.53; F34 -2.61 1.04 4.57; F35 -4.45 1.35 3.46; Al(s) -1.73 1.02 0.00; Al(s) 0.94 0.02 -0.58; Al(s) -1.23 5.16 0.06; Al(s) 0.80 3.08 -0.26; H(l) 0.48 -4.35 1.79; H(l) -6.07 1.63 2.02; H(l) 3.42 4.91 1.97"}}, "notes": ["On the clean face's lowest proposed path DFT found no saddle, as it only falls towards the products, so there is no top to compare.", "Cu(hfac)(cod)* is bound differently on the clean face (Cu to 1 Al; O to 1 Al; C to 1 Al; O to 2 Al), so the two faces' values are of unlike states.", "In RPBE the reactant lies above the free molecule at this structure, so barriers and rates from that state mean little there."], "doubts": ["Some of these results are doubtful; see the notes after them."], "notes_on_the_results": {"doubts": ["In rev-vdW-DF2 1 of 6 starts of Cu(hfac)(cod)* didn't stay as they were. The lowest of those became Cu(cod)* + hfac*, 0.21 eV below the given state, which may be short-lived.", "On PET-MAD 14 of 112 starts of Cu(hfac)(cod)* broke up, so it may split where it reaches the slab, as most of those starts put it in a ready hole in the layer. Its state is only the lowest that stayed whole.", "In rev-vdW-DF2 4 of 5 starts of Cu(hfac)(cod)* on the clean face didn't stay as they were. The lowest of those became Cu(cod)* + hfac*, 0.62 eV below the given state, which may be short-lived.", "On PET-MAD 19 of 112 starts of Cu(hfac)(cod)* on the clean face broke up, so it may split as it lands. Its state is only the lowest that stayed whole."]}, "run_times": ["a search for a fragment's layers with the learned potential PET-MAD (250 atoms): 13,438 s on 16 vCPUs (AMD EPYC).", "anneals by molecular dynamics, and relaxations with a learned potential, and not DFT (159 atoms): 118 s on one shared H100.", "relaxations with a learned potential, and not DFT (159 atoms): 2 s on one shared H100.", "rev-vdW-DF2 relaxation of a slab in our DFT code, 5 runs (159 atoms): 131 to 1,010 s each on 16 vCPUs (AMD EPYC, Intel Xeon).", "rev-vdW-DF2 single point on a slab in our DFT code, with a search for lower electronic states, 4 runs (159 to 194 atoms): 116 to 503 s each on 16 vCPUs (AMD EPYC, Intel Xeon).", "a search for a fragment's poses with the learned potential PET-MAD (145 atoms): 3,083 s on 16 vCPUs (AMD EPYC).", "a search for a step's saddles with the learned potential PET-MAD, 2 runs (145 to 194 atoms): 1,755 to 4,132 s each on 16 vCPUs (AMD EPYC).", "a search for a fragment's poses among spectators with the learned potential PET-MAD (194 atoms): 5,325 s on 16 vCPUs (Intel Xeon).", "rev-vdW-DF2 search for a saddle and its ends in our DFT code, with the learned potential PET-MAD choosing the steps (194 atoms): 1,379 s on 16 vCPUs (AMD EPYC).", "r²SCAN+rVV10 single point on a slab in our DFT code, with a search for lower electronic states, 2 runs (159 to 194 atoms): 239 to 246 s each on 16 vCPUs (AMD EPYC).", "optB88-vdW single point on a slab in our DFT code, with a search for lower electronic states, 2 runs (159 to 194 atoms): 88 to 95 s each on 16 vCPUs (AMD EPYC).", "RPBE single point on a slab in our DFT code, with a search for lower electronic states, 2 runs (159 to 194 atoms): 73 to 132 s each on 16 vCPUs (AMD EPYC, Intel Xeon).", "rev-vdW-DF2 force constants of an adsorbate by finite differences in our DFT code, 6 runs (194 atoms): 898 to 1,462 s each on 16 vCPUs (AMD EPYC)."]}